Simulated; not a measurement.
{"material": "perovskite SrTiO₃ with 4 Ba for Sr in 8 formula units, with its cations in a quasi-random order, as a (001) film at +1% biaxial strain", "wanted": "its permittivity, soft modes and gap, as a capacitor's dielectric", "series": ["perovskite SrTiO₃ with 4 Ba for Sr in 8 formula units, with its cations in a quasi-random order, as a (001) film under biaxial strain: the strain changes", "perovskite SrTiO₃ with n times 1 Ba for Sr, with its cations in a quasi-random order, as a (001) film at +1% biaxial strain: the share changes", "perovskite SrTiO₃ with 4 M for Sr in 8 formula units, with its cations in a quasi-random order, as a (001) film at +1% biaxial strain: M changes"], "method": "Plane-wave PAW DFT in VASP 6.6.1 (a patched build, r10), at 0 K and without spin, in a neutral periodic cell, Sr₄Ba₄Ti₈O₂₄. It has a cutoff of 600 eV, mostly the GW potentials, a correction for Pulay stress, and 8 k-points, moved a quarter of a step off Γ. Its cations' order is the one in that cell whose pair correlations are nearest to a random alloy's. The learned potential PET-MAD searched for distortions from 33 shaken starts, and PBEsol relaxed its lowest 3 minima and went on from the lowest. As the cell repeats, its added Ba atoms form an endless network of sites under 4 Å apart. Each functional relaxed the atoms and the lattice itself, and went on downhill wherever a vibration at Γ was unstable, alone or with a strain, whose stiffness was taken from the learned potential. So only distortions with this cell's period were tried. The film is a bulk cell with no surfaces, which can stretch and shear out of its plane. Its strain is counted from the stress-free cell's lattice in the same functional, made cubic at its own volume, and is positive in tension. Force constants are by central differences: along all 117 directions in PBEsol, and along the soft and polar ones (16 in r²SCAN+rVV10 and 16 in the LDA) in the others, with PBEsol's between the rest. Optical permittivities and Born charges are by perturbation theory, which VASP doesn't have for meta-GGAs. So each permittivity that is labelled r²SCAN+rVV10 has that functional's structure and forces, but PBEsol's optical part and Born charges on that structure. For fields of 1 MV/cm, the atoms are relaxed at fixed strain under the field's forces on their zero-field Born charges, with the symmetry that the field leaves. Gaps are on a finer mesh through Γ. A hybrid's is for the r²SCAN+rVV10 structure, as PBEsol's gap there plus the hybrid's change from it on a coarse mesh. The dielectric-dependent hybrid is PBE0 with its share of exact exchange set to 1 over PBEsol's mean optical permittivity there.", "definitions": "Permittivities are relative and at fixed strain, for one domain with classical ions at 0 K, and have no part from moving walls, hopping defects or carriers. a, b and c are the conventional axes of the ideal perovskite structure, as this cell deforms them. Where it shears them, values along a, b and c are along the three perpendicular directions that lie nearest to them. A mean is a third of the trace. A numerical range is for every force constant being 0.1 eV/Å² stiffer or softer, and a permittivity is given as over a value where a direction that carries a dipole is too flat to resolve. The permittivity between two fields is the change in electric displacement over the change in field, each applied to the relaxed cell. An axis's soft mode is the lowest transverse vibration that gives at least a tenth of the ions' permittivity along it, or else the one that gives most. Where several give about a tenth, a slight change in the forces can change which that is. Even with no strain, a film's plane can split equal vibrations, and so their share. A negative frequency is an imaginary one. A polar distortion is one that allows a polarisation which the ions on their ideal sites wouldn't, and may be only a dopant's off-centring. Shifts are from the nearest ideal sites, less the anions' mean shift. Their polarisation has no part from the electrons, and includes that of the atoms that move around a dopant or vacancy, which isn't ferroelectricity. Space groups hold within 0.012 Å, and coordinations are Hoppe's effective ones. A cell's framework is the bonds of the cations on Ti's sites, up to 1.3 times each one's mean length. The cell counts as its phase while it keeps most of the ideal framework's bonds, gains few others, and keeps roughly its shape, so it may be tilted, distorted, or rebuilt around a dopant.", "known_errors": ["Against measurements, where the first method is judged by marks that were set beforehand. In these checks alone, a cell with any polar distortion counts as having a 1/ε of 0, since none of the measured crystals is ferroelectric.", "1/ε of titanates and KTaO₃ at room temperature, in r²SCAN+rVV10, PBEsol and the LDA: 5 values are off by a mean 46%, 61% and 32%, or with signs −43%, −61% and −12% (mark 20%). That misses. Scored again afterwards, with each polar cell's own permittivity: 5 values are off by a mean 36%, 42% and 32%, or with signs −33%, −41% and −12%.", "1/ε of rutile, titanates and BaZrO₃ under 50 K, in r²SCAN+rVV10, PBEsol and the LDA: 6 values are off by a mean 32%, 49% and 31%, or with signs −27%, −49% and −2.7% (mark 20%). That misses.", "1/ε between undoped oxides or their axes, in r²SCAN+rVV10, PBEsol and the LDA: 20 changes are off by 23%, 24% and 26% of their mean size (mark 50%); the sign is right in 20, 20 and 20 of 20 (mark 80%). That passes. Scored again afterwards, with each polar cell's own permittivity: 20 changes are off by 24%, 26% and 26% of their mean size; the sign is right in 20, 19 and 20 of 20.", "1/ε with doping or alloying, in rutile, perovskites and MgO, where Al in rutile has only a sign, in r²SCAN+rVV10, PBEsol and the LDA: 7 changes are off by 132%, 122% and 136% of their mean size (mark 50%); the sign is right in 8, 5 and 7 of 10 (mark 80%). That misses. Scored again afterwards, with each polar cell's own permittivity: 7 changes are off by 62%, 72% and 63% of their mean size; the sign is right in 8, 6 and 7 of 10.", "Whether a crystal, alloy or strained film is ferroelectric when cold, in r²SCAN+rVV10, PBEsol and the LDA: it's right in 17, 15 and 17 of 19 (mark 80%). That passes.", "Anatase's soft mode under strain, with no measurement on strained rutile, in r²SCAN+rVV10, PBEsol and the LDA: 3 changes are off by 113%, 121% and 62% of their mean size (mark 50%); the sign is right in 3, 3 and 3 of 3 (mark 100%). That misses.", "SrTiO₃'s permittivity between ±1 MV/cm at room temperature, from a fit that is probably extrapolated, and which of two directions in rutile a field lowers more, in r²SCAN+rVV10, PBEsol and the LDA: 1 value is off by 39%, 54% and 17%, or with signs 39%, 54% and 17% (mark 30%); the sign is right in 1, 1 and 1 of 1 (mark 100%). That misses.", "Undoped oxides' soft modes at room temperature, in r²SCAN+rVV10, PBEsol and the LDA: 11 values are off by a mean 17%, 27% and 15%, or with signs −14%, −27% and −9% (mark 15%). That misses.", "Lattice constants from rutile to RuO₂, IrO₂ and SnO₂, in r²SCAN+rVV10, PBEsol and the LDA: 6 changes are off by 10%, 17% and 16% of their mean size (mark 20%); the sign is right in 6, 6 and 6 of 6 (mark 100%). That passes.", "Undoped oxides' lattice constants at room temperature, in r²SCAN+rVV10, PBEsol and the LDA: 12 values are off by a mean 0.2%, 0.3% and 1.2%, or with signs −0.2%, −0.3% and −1.2% (mark 0.5%). That passes.", "Undoped oxides' optical permittivity, which for the first method is PBEsol's on its structure, in r²SCAN+rVV10, PBEsol and the LDA: 7 values are off by a mean 15%, 16% and 15%, or with signs 15%, 16% and 15% (mark 10%). That misses.", "Undoped oxides' gaps, mostly optical ones, in HSE06, the dielectric-dependent hybrid, r²SCAN+rVV10, PBEsol and the LDA: 18 values are off by a mean 8%, 6%, 29%, 42% and 40%, or with signs −2.6%, 3.0%, −29%, −42% and −40% (mark 10%); 11 changes are off by 38%, 20%, 38%, 48% and 43% of their mean size (mark 50%); the sign is right in 10, 11, 10, 9 and 10 of 11 (mark 80%). That passes.", "Undoped SrTiO₃ is slightly ferroelectric here in r²SCAN+rVV10 and PBEsol, but not in the LDA, so a change that undoes this can raise its permittivity. The real crystal isn't polar even when cold, because of its ions' quantum motion, which is left out here.", "A ferroelectric cell's permittivity is that of one frozen domain. So a dopant or strain that makes it more polar can lower it here, and yet raise it at room temperature, by bringing the Curie point nearer. No such permittivity has a check against measurements.", "A finer k-mesh moved a soft mode's force constant by up to 0.1 eV/Å² in rutile, anatase and SrTiO₃, which is about 3% of a permittivity of 100, and 30% of one of 1,000. Equivalent axes can differ by as much. Four cases were repeated whole on finer meshes, which moved their gaps by under 1%.", "In the first 63 repeats in Quantum ESPRESSO, with other potentials, PBEsol's 1/ε differed by a median 3%. Soft crystals differed more: KTaO₃'s permittivity was about 330 here and 2,500 there, and BaO's 109 and 75.", "A doped cell is one arrangement, and not an average over them. So the arrangement, and the cell's shape, can decide the sign of a change, and of a trend with the share.", "The learned potential slightly favours polar forms. Of the first 135 cells that were searched again from another seed, two ended lower, by 1 and 4 meV per formula unit. "], "doubts": ["Some of these results are doubtful; see the notes after them."], "static_permittivity_normal_to_the_film": {"r²SCAN+rVV10": 300, "PBEsol": 317, "LDA": 212}, "static_permittivity_along_a_b_c": {"r²SCAN+rVV10": [54.3, 54.3, 300], "PBEsol": [58.0, 58.0, 317], "LDA": [80.7, 80.7, 212]}, "mean_static_permittivity": {"r²SCAN+rVV10": 136, "PBEsol": 144, "LDA": 125}, "principal_static_permittivities": {"r²SCAN+rVV10": [38.4, 70.3, 300], "PBEsol": [41.0, 74.9, 317], "LDA": [57.5, 104, 212]}, "optical_permittivity_along_a_b_c": {"PBEsol on the r²SCAN+rVV10 structure": [5.83, 5.83, 6.27], "PBEsol": [5.84, 5.84, 6.27], "LDA": [6.04, 6.04, 6.4]}, "normal to the film": {"static_permittivity's_numerical_range": {"r²SCAN+rVV10": [270, 337], "PBEsol": [283, 360], "LDA": [197, 231]}, "permittivity_between_fields_of_±1_MV_per_cm": {"r²SCAN+rVV10": 163, "PBEsol": 167, "LDA": 150}, "polarisation_gained_in_each_field_uC_per_cm2": {"r²SCAN+rVV10": [14.37, 14.37], "PBEsol": [14.73, 14.73], "LDA": [13.16, 13.16]}, "energy_stored_in_each_field_J_per_cm3": {"r²SCAN+rVV10": [5.55, 5.55], "PBEsol": [5.68, 5.68], "LDA": [5.65, 5.65]}}, "soft_mode_along_a_b_c_per_cm": {"r²SCAN+rVV10": [151, 151, 88], "PBEsol": [140, 140, 82], "LDA": [142, 142, 93]}, "its_share_of_the_ions'_permittivity": {"r²SCAN+rVV10": [0.16, 0.16, 0.84], "PBEsol": [0.22, 0.22, 0.77], "LDA": [0.26, 0.26, 0.45]}, "the_cell's_lowest_and_highest_optical_vibration_per_cm": {"PBEsol": [82, 794]}, "gap_eV": {"r²SCAN+rVV10": 2.5, "PBEsol": 2.1, "LDA": 1.99, "HSE06": 3.61, "dielectric-dependent hybrid": 3.6}, "dielectric-dependent_hybrid's_share_of_exact_exchange": 0.167, "space_group": {"r²SCAN+rVV10": "Ama2, with a polar distortion", "PBEsol": "Ama2, with a polar distortion", "LDA": "Ama2, with a polar distortion"}, "a_b_c_A": {"r²SCAN+rVV10": [3.99, 3.99, 3.912], "PBEsol": [3.98, 3.98, 3.902], "LDA": [3.94, 3.94, 3.871]}, "angles_deg": {"r²SCAN+rVV10": [90.0, 90.0, 90.0], "PBEsol": [90.0, 90.0, 90.0], "LDA": [90.0, 90.0, 90.0]}, "volume_per_formula_unit_A3": {"r²SCAN+rVV10": 62.27, "PBEsol": 61.82, "LDA": 60.1}, "mean_polar_shift_of_Ti_along_a_b_c_A": {"r²SCAN+rVV10": [-0.112, -0.112, 0.0], "PBEsol": [-0.113, -0.113, 0.0], "LDA": [-0.091, -0.091, 0.0]}, "polarisation_of_the_ions'_shifts_by_formal_charges_uC_per_cm2": {"r²SCAN+rVV10": 21.8, "PBEsol": 22.7, "LDA": 18.7}, "mean_angle_at_the_anions_that_join_octahedra_deg": {"r²SCAN+rVV10": 173.0, "PBEsol": 172.8, "LDA": 174.0}, "as_a_film": {"normal_along_a_b_c": [0.0, 0.0, 1.0], "mean_stress_in_the_plane_GPa": {"r²SCAN+rVV10": 1.7, "PBEsol": 1.6, "LDA": 2.3}, "energy_over_the_stress-free_cell_meV_per_formula_unit": {"r²SCAN+rVV10": 6.4, "PBEsol": 5.9, "LDA": 8.8}}, "what_explains_them_in_r²SCAN+rVV10": {"by_element": {"Sr": {"mean_bond_A": 2.77, "shortest_bond_A": 2.658, "coordination": 11.7, "largest_shift_A": 0.13, "mean_PBEsol_born_charge_along_a_b_c_e": [2.6, 2.6, 2.56]}, "Ba": {"mean_bond_A": 2.822, "shortest_bond_A": 2.745, "coordination": 11.9, "largest_shift_A": 0.09, "mean_PBEsol_born_charge_along_a_b_c_e": [2.79, 2.79, 2.73]}, "Ti": {"mean_bond_A": 1.951, "shortest_bond_A": 1.858, "coordination": 5.5, "largest_shift_A": 0.19, "mean_PBEsol_born_charge_along_a_b_c_e": [6.21, 6.21, 7.06]}, "O": {"largest_shift_A": 0.07, "mean_PBEsol_born_charge_along_a_b_c_e": [-2.97, -2.97, -3.24]}}, "framework's_bonds": {"ideal": 48, "lost": 0, "new": 0}, "valence_edge": {"over_the_mean_potential_at_the_oxygen_cores_eV": 122.18, "elements'_shares": {"O": 0.99}}, "conduction_edge": {"over_the_mean_potential_at_the_oxygen_cores_eV": 124.67, "elements'_shares": {"Ti": 0.93, "O": 0.05}}}, "changes": {"from": "perovskite SrTiO₃ with 4 Ba for Sr in 8 formula units, with its cations in a quasi-random order, as a (001) film at 0% biaxial strain", "1000 over the static permittivity normal to the film": {"r²SCAN+rVV10": -6.4, "PBEsol": -6.1, "LDA": 0.7, "methods_agree_on_the_sign": "no"}, "1000 over the mean static permittivity": {"r²SCAN+rVV10": -1.8, "PBEsol": -1.9, "LDA": 4.2, "methods_agree_on_the_sign": "no"}, "the permittivity between fields of ±1 MV/cm normal to the film": {"r²SCAN+rVV10": -110.0, "PBEsol": -115.0, "LDA": -106.0, "methods_agree_on_the_sign": "yes"}, "the gap, in eV": {"r²SCAN+rVV10": -0.01, "PBEsol": -0.02, "LDA": 0.04, "HSE06": -0.01, "dielectric-dependent hybrid": 0.02, "methods_agree_on_the_sign": "too close to tell"}}, "r²SCAN+rVV10_structure": {"cell_A": [[7.979, 0.0, 0.0], [0.0, 7.979, 0.0], [0.0, 0.0, 7.824]], "fractional_positions": {"Sr": "0.9943 0.9937 0.0000; 0.9937 0.9943 0.5000; 0.9937 0.4924 0.5000; 0.4924 0.9937 0.0000", "Ba": "0.9972 0.4970 0.0000; 0.4970 0.9972 0.5000; 0.4965 0.4968 0.0000; 0.4968 0.4965 0.5000", "Ti": "0.2380 0.2380 0.2500; 0.2380 0.2380 0.7500; 0.2375 0.7437 0.2507; 0.2375 0.7437 0.7493; 0.7437 0.2375 0.2493; 0.7437 0.2375 0.7507; 0.7434 0.7434 0.2500; 0.7434 0.7434 0.7500", "O": "0.2513 0.2505 0.0000; 0.0053 0.2494 0.2537; 0.2494 0.0053 0.2463; 0.2505 0.2513 0.5000; 0.0053 0.2494 0.7463; 0.2494 0.0053 0.7537; 0.2520 0.7589 0.0000; 0.0052 0.7586 0.2515; 0.2474 0.5076 0.2533; 0.2494 0.7584 0.5000; 0.0052 0.7586 0.7485; 0.2474 0.5076 0.7467; 0.7584 0.2494 0.0000; 0.5076 0.2474 0.2467; 0.7586 0.0052 0.2485; 0.7589 0.2520 0.5000; 0.5076 0.2474 0.7533; 0.7586 0.0052 0.7515; 0.7575 0.7594 0.0000; 0.5075 0.7567 0.2465; 0.7567 0.5075 0.2535; 0.7594 0.7575 0.5000; 0.5075 0.7567 0.7535; 0.7567 0.5075 0.7465"}}, "notes_on_the_results": {"doubts": ["The dopants have one of several orientations to the film, the same at every strain. In the stress-free cell, PBEsol's permittivity is 93.8 normal to this plane, and 93.8 to 127 over the planes that are equivalent without dopants or distortions.", "In r²SCAN+rVV10, PBEsol and the LDA the cell is polar, so its permittivity may be a frozen ferroelectric's, and far from that at room temperature."]}, "run_times": ["a search with the learned potential PET-MAD, 2 runs (40 atoms): 214 to 319 s each on 16 vCPUs (AMD EPYC).", "PBEsol relaxation in VASP, 7 runs (40 atoms): 246 to 583 s each on 32 vCPUs (AMD EPYC, Intel Xeon).", "PBEsol forces on displaced atoms in VASP, 11 runs (40 atoms): 1,259 to 3,029 s each on 32 vCPUs (AMD EPYC, Intel Xeon).", "r²SCAN+rVV10 relaxation in VASP, 2 runs (40 atoms): 1,703 to 1,795 s each on 32 vCPUs (AMD EPYC).", "PBEsol permittivity and Born charges by perturbation theory in VASP, 3 runs (40 atoms): 1,824 to 9,517 s each on 32 vCPUs (AMD EPYC, Intel Xeon).", "r²SCAN+rVV10 forces on displaced atoms in VASP, 10 runs (40 atoms): 765 to 2,103 s each on 32 vCPUs (AMD EPYC, Intel Xeon).", "r²SCAN+rVV10 relaxation under constant forces in VASP, 2 runs (40 atoms): 1,325 to 1,530 s each on 32 vCPUs (AMD EPYC).", "r²SCAN+rVV10 levels on a fine mesh in VASP (40 atoms): 954 s on 32 vCPUs (AMD EPYC).", "PBEsol relaxation under constant forces in VASP (40 atoms): 764 s on 32 vCPUs (AMD EPYC).", "PBEsol levels on a fine mesh in VASP, 3 runs (40 atoms): 342 to 799 s each on 32 vCPUs (AMD EPYC, Intel Xeon).", "LDA relaxation in VASP, 2 runs (40 atoms): 368 to 1,263 s each on 32 vCPUs (AMD EPYC).", "LDA forces on displaced atoms in VASP, 3 runs (40 atoms): 297 to 1,685 s each on 32 vCPUs (AMD EPYC).", "LDA permittivity and Born charges by perturbation theory in VASP (40 atoms): 1,689 s on 32 vCPUs (AMD EPYC).", "LDA relaxation under constant forces in VASP (40 atoms): 512 s on 32 vCPUs (AMD EPYC).", "LDA levels on a fine mesh in VASP (40 atoms): 348 s on 32 vCPUs (Intel Xeon).", "HSE06 single point in VASP, 2 runs (40 atoms): 844 to 1,216 s each on 32 vCPUs (AMD EPYC).", "dielectric-dependent hybrid single point in VASP (40 atoms): 901 s on 32 vCPUs (AMD EPYC)."]}